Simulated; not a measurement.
{"material": "amorphous Ge₄₃Se₃₈Te₁₉", "family": "selector and phase-change alloys", "design": {"base": "Ge", "second": "Se", "second_percent": 38, "third": "Te", "third_percent": 19, "fourth": null, "fourth_percent": 0}, "nominal_atomic_percent": {"Ge": 43.0, "Se": 38.0, "Te": 19.0}, "method": "A learned potential (a NEP) cooled 6 melts of about 100 atoms (starting temperature 1200 K) at 0.7 K/ps, under 0.3 GPa, and another, PET-MAD, annealed them. r²SCAN+rVV10 then relaxed each glass's atoms and volume at 0 K. The melts were cooled under a load, which was chosen to bring six trial glasses near their measured densities. So fast a quench leaves more disorder than a real glass has, and the composition may really crystallise or unmix. VASP then calculated the cells in r²SCAN+rVV10 at one k-point, without spin. A cell counts as relaxed if no force is over 0.15 eV/Å. A learned potential proposes how the ions follow a strain or a field, and directions in which it slides are pinned. That can leave one cell's modulus a fifth too high. The moduli are Voigt's averages, an upper bound. Neighbours are counted within 0.4 Å of the sum of their covalent radii but not across four-membered rings, and their means are over the atoms. The mean bond length averages each kind of bond's median. The formation energy is from the elements' crystals and molecules, whose runs had their own cutoff and k-meshes, with no correction. The electrons' responses are plain r²SCAN's. The spectrum is of independent electrons on a finer mesh, with the empty bands raised by HSE06's shift. Tauc's line is fitted where α is 100,000 to 400,000 per cm. The index is at 1550 nm, from that spectrum alone. The index leaves out the defects' absorption, below the Tauc gap or under 0.25 eV in r²SCAN. A nearly gapless cell's index can be a fifth from the others'.", "check_against_measurements": {"summary": "Against measurements on chalcogenide films and glasses, this method's mean error, and its root-mean-square error in a change, were: density 3% low and 4% (32 cases, and 1 with no value); Young's modulus 14% low and 20% (32 cases); index 7% high and 11% (18 cases); dielectric constant κ 4% high and 24% (8 cases, and 2 with no value); Tauc gap 22% low and 29% (27 cases). Over amorphous materials of all sorts, they were 1% high and 2% for 50 bond lengths, and 1% high and 13% for 53 coordination numbers. Between like materials the Tauc gap did no better than predicting no change. There were too few cases to judge dielectric constant κ. No formation energy or thermal conductivity was compared.", "properties": {"density": {"bar": "met", "least_change_taken_as_resolved": "10%"}, "Young's modulus": {"bar": "missed, with an error in a change of 20%, against a bar of 13% and 44% for predicting no change", "least_change_taken_as_resolved": "22%"}, "refractive index": {"bar": "missed, with an error in a change of 11%, against a bar of 3.5% and 22% for predicting no change", "least_change_taken_as_resolved": "13%"}, "mean bond length": {"bar": "missed, with an error in a change of 2.7% among films, against a bar of 2% and 22% for predicting no change", "least_change_taken_as_resolved": "4%"}, "mean coordination number": {"bar": "missed, with an error in a change of 13% (15% among films), against a bar of 10% and 69% for predicting no change", "least_change_taken_as_resolved": "17%"}}, "failed": {"Tauc gap, between like materials": "an error in a change of 29%, against a bar of 9% and 24% for predicting no change"}}, "remarks": ["Tauc's line is fitted to the cells' mean r²SCAN spectrum of independent electrons, raised by that much, where α is 100,000 to 400,000 cm⁻¹."], "density_g_per_cm3": {"mean": 4.893, "standard_error": 0.032, "cells": 6}, "youngs_modulus_gpa": {"mean": 24.477, "standard_error": 1.226, "cells": 6}, "refractive_index": {"mean": 3.404, "standard_error": 0.076, "cells": 4}, "static_dielectric_constant": {"mean": 17.387, "standard_error": 0.998, "cells": 4}, "tauc_gap_ev": {"mean": 0.904, "standard_error": 0.051, "cells": 4}, "mean_coordination": {"mean": 2.827, "standard_error": 0.012, "cells": 6}, "mean_bond_length_angstrom": {"mean": 2.523, "standard_error": 0.004, "cells": 6}, "formation_energy_ev_per_atom": {"mean": -0.091, "standard_error": 0.002, "cells": 6}, "reuss_lower_bound_on_youngs_modulus_gpa": 22.71, "neighbours": {"Ge": {"Ge": {"number": 0.434, "median_distance_angstrom": 2.546}, "Se": {"number": 2.012, "median_distance_angstrom": 2.437}, "Te": {"number": 1.05, "median_distance_angstrom": 2.681}}, "Se": {"Ge": {"number": 2.276, "median_distance_angstrom": 2.437}}, "Te": {"Ge": {"number": 2.377, "median_distance_angstrom": 2.681}, "Te": {"number": 0.035, "median_distance_angstrom": 2.758}}}, "spectrum": {"note": "Near and below the gap it includes the defect states that so fast a quench leaves.", "photon_energy_ev": [0.4, 0.9, 1.4, 1.9, 2.4, 2.9, 3.4, 3.9], "epsilon_2": [0.0, 0.251, 3.019, 5.646, 7.562, 9.559, 10.669, 11.296]}, "notes_on_the_results": {"remarks": ["HSE06's highest filled and lowest empty levels at Γ, which may be a defect's, lie 0.99, 1.26, 1.12, 0.89 eV apart in the cells. It puts the six levels on each side of the gap 0.38 eV further apart, on average, than r²SCAN does.", "The cells' own indices are 3.414, 3.217, 3.388, 3.587, and those cells' mean density is 4.871 g/cm³."]}, "run_times": ["melt and quench on a learned NEP in LAMMPS, and an anneal on PET-MAD-S 1.6, 6 runs (100 atoms): 1,042 to 1,518 s each on 4 vCPUs (AMD EPYC).", "r²SCAN+rVV10 relaxation in VASP, 6 runs (100 atoms): 640 to 1,735 s each on 16 vCPUs (AMD EPYC, Intel Xeon).", "r²SCAN response to a field in VASP, 4 runs (100 atoms): 2,322 to 2,820 s each on 16 vCPUs (AMD EPYC).", "r²SCAN+rVV10 force constants in VASP, 4 runs (100 atoms): 576 to 694 s each on 16 vCPUs (AMD EPYC, Intel Xeon).", "r²SCAN+rVV10 elastic constants in VASP, 6 runs (100 atoms): 667 to 1,395 s each on 16 vCPUs (AMD EPYC, Intel Xeon).", "HSE06 levels in VASP, 4 runs (100 atoms): 206 to 282 s each on 16 vCPUs (AMD EPYC).", "r²SCAN optical spectrum in VASP, 4 runs (100 atoms): 440 to 960 s each on 16 vCPUs (AMD EPYC)."]}